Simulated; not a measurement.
{"series": "Crystals in Fm-3m with 1 Y and 1 X in the primitive cell: Hall coefficients", "what_changes": "the element X, and at times its site or the structure's type", "about": "These values are gathered from the members' own records, and the series may have further members that aren't given here. A pair of members is compared in the methods that have both. The methods disagree on it if two put it in opposite orders, each by more than any stated margin, and it's otherwise too close to tell if one is within that margin. Signs are counted likewise. A percentage is null where the mean size is within the margin. Agreement between methods doesn't show that they're right.", "quantities": [{"quantity": "the mean weak-field Hall coefficient at 295 K, for equal mean free paths, in 1e-10 m³/C", "methods_and_checks": ["Plane-wave PAW DFT, on perfect crystals at zero pressure, some of which may really be disordered, or stable only at another pressure or temperature. The main method is r²SCAN. Every method takes the main one's 0 K lattice. The transport is semiclassical, and the scattering isn't calculated: all states are assumed to have equal paths. The mean is a third of the Hall tensor's trace, and is negative for electrons. Our Hall coefficients missed their lab check, which was fixed beforehand for equal paths. In 15 nonmagnetic compounds at room temperature, two of them silicides and none an aluminide, the main method's differed from the measured ones by a median 59%, with one sign wrong, and 5 of 14 elements' signs were wrong too. For equal times the compounds' differed by 57%, with no sign wrong. With the phonons' own scattering they differed by 39%, with no sign wrong, in the 14 that gave a value. Most of the measurements are of films or were read off figures, and three doubtful ones were left out. Other studies of three of our worst misses, which we looked for only afterwards, differ from those used by up to tenfold and lie nearer to ours, so these figures may overstate our errors up to twofold."], "members": [{"member": "YP (Fm-3m)", "note": "In LAK and HSE06 its Fermi surface is small, so a slight shift of its bands or slight doping could change these values greatly. In r²SCAN its bands' parts of the mean Hall coefficient for equal paths nearly cancel, so unequal scattering could change even its sign.", "r²SCAN": -16.6, "PBEsol": -8.74, "LAK": -39.8, "HSE06": -30.4, "r²SCAN with spin–orbit coupling": -18.2}, {"member": "YS (Fm-3m)", "r²SCAN": -2.1, "PBEsol": -2.09, "LAK": -2.1, "HSE06": -2.08, "r²SCAN with spin–orbit coupling": -2.09}, {"member": "YAs (Fm-3m)", "note": "The mean Hall coefficient's sign depends on the scattering: r²SCAN's for equal paths is the opposite of that for the phonons' own scattering in PBEsol, and so may be wrong. In r²SCAN its bands' parts of the mean Hall coefficient for equal paths nearly cancel, so unequal scattering could change even its sign.", "r²SCAN": -16.8, "PBEsol": -8.89, "LAK": -24.2, "HSE06": -23.2, "r²SCAN with spin–orbit coupling": -24.2}, {"member": "YSe (Fm-3m)", "note": "Its lattice has imaginary harmonic phonons at 295 K in RPBE, of up to 2i meV. Whether the real crystal keeps this structure wasn't calculated. In RPBE the program warned that its phonons hadn't converged with their meshes.", "r²SCAN": -2.35, "PBEsol": -2.24, "LAK": -2.39, "HSE06": -2.32, "r²SCAN with spin–orbit coupling": -2.34}, {"member": "YSb (Fm-3m)", "note": "Dispersion may matter to its structure, and was left out, so any weakly bound layers or chains may lie too far apart. The mean Hall coefficient's sign depends on the scattering: r²SCAN's for equal paths is the opposite of that for equal times and the phonons' own scattering in r²SCAN, PBEsol and RPBE, and so may be wrong. In r²SCAN its bands' parts of the mean Hall coefficient for equal paths nearly cancel, so unequal scattering could change even its sign.", "r²SCAN": -11.1, "PBEsol": -7.47, "LAK": -10.6, "HSE06": -12.9, "r²SCAN with spin–orbit coupling": -18.9}, {"member": "YTe (Fm-3m)", "note": "Dispersion may matter to its structure, and was left out, so any weakly bound layers or chains may lie too far apart. Its lattice has imaginary harmonic phonons at 295 K in r²SCAN, PBEsol and RPBE, of up to 4.2i meV. Whether the real crystal keeps this structure wasn't calculated. In r²SCAN, PBEsol and RPBE the program warned that its phonons hadn't converged with their meshes.", "r²SCAN": -2.92, "PBEsol": -2.91, "LAK": -2.9, "HSE06": -2.92, "r²SCAN with spin–orbit coupling": -2.88}, {"member": "YBi (Fm-3m)", "note": "Dispersion may matter to its structure, and was left out, so any weakly bound layers or chains may lie too far apart. The mean Hall coefficient's sign depends on the scattering: r²SCAN's for equal paths is the opposite of that for equal times and the phonons' own scattering in r²SCAN, PBEsol and RPBE, and so may be wrong. In r²SCAN its bands' parts of the mean Hall coefficient for equal paths nearly cancel, so unequal scattering could change even its sign.", "r²SCAN": -12.1, "PBEsol": -8.03, "LAK": -9.79, "HSE06": -13.6, "r²SCAN with spin–orbit coupling": -13.5}], "agreement": {"margin": 0.05, "all methods": {"on_each_member's_sign": {"agree": 7, "disagree": 0}, "on_each_pair's_order": {"agree": 18, "disagree": 3}}, "PBEsol against r²SCAN": {"on_each_member's_sign": {"agree": 7, "disagree": 0}, "on_each_pair's_order": {"agree": 21, "disagree": 0}, "mean_difference": 3.37, "mean_absolute_difference_as_percent_of_the_mean_size": 36.9, "mean_absolute_difference_in_changes_between_members_as_percent_of_their_mean_size": 53.0}, "LAK against r²SCAN": {"on_each_member's_sign": {"agree": 7, "disagree": 0}, "on_each_pair's_order": {"agree": 19, "disagree": 2}, "mean_difference": -3.97, "mean_absolute_difference_as_percent_of_the_mean_size": 52.3, "mean_absolute_difference_in_changes_between_members_as_percent_of_their_mean_size": 113.0}, "HSE06 against r²SCAN": {"on_each_member's_sign": {"agree": 7, "disagree": 0}, "on_each_pair's_order": {"agree": 20, "disagree": 1}, "mean_difference": -3.35, "mean_absolute_difference_as_percent_of_the_mean_size": 36.8, "mean_absolute_difference_in_changes_between_members_as_percent_of_their_mean_size": 68.6}, "r²SCAN with spin–orbit coupling against r²SCAN": {"on_each_member's_sign": {"agree": 7, "disagree": 0}, "on_each_pair's_order": {"agree": 19, "disagree": 2}, "mean_difference": -2.59, "mean_absolute_difference_as_percent_of_the_mean_size": 28.5, "mean_absolute_difference_in_changes_between_members_as_percent_of_their_mean_size": 48.9}}}, {"quantity": "the mean weak-field Hall coefficient at 295 K, for equal relaxation times, in 1e-10 m³/C", "methods_and_checks": ["Plane-wave PAW DFT, on perfect crystals at zero pressure, some of which may really be disordered, or stable only at another pressure or temperature. The main method is r²SCAN. Every method takes the main one's 0 K lattice. The transport is semiclassical, and the scattering isn't calculated: all states are assumed to have equal times. The mean is a third of the Hall tensor's trace, and is negative for electrons. Our Hall coefficients missed their lab check, which was fixed beforehand for equal paths. In 15 nonmagnetic compounds at room temperature, two of them silicides and none an aluminide, the main method's differed from the measured ones by a median 59%, with one sign wrong, and 5 of 14 elements' signs were wrong too. For equal times the compounds' differed by 57%, with no sign wrong. With the phonons' own scattering they differed by 39%, with no sign wrong, in the 14 that gave a value. Most of the measurements are of films or were read off figures, and three doubtful ones were left out. Other studies of three of our worst misses, which we looked for only afterwards, differ from those used by up to tenfold and lie nearer to ours, so these figures may overstate our errors up to twofold."], "members": [{"member": "YP (Fm-3m)", "note": "In LAK and HSE06 its Fermi surface is small, so a slight shift of its bands or slight doping could change these values greatly. In r²SCAN its bands' parts of the mean Hall coefficient for equal paths nearly cancel, so unequal scattering could change even its sign.", "r²SCAN": -26.3, "PBEsol": -13.1, "LAK": -57.6, "HSE06": -47.0, "r²SCAN with spin–orbit coupling": -33.3}, {"member": "YS (Fm-3m)", "r²SCAN": -2.23, "PBEsol": -2.2, "LAK": -2.24, "HSE06": -2.24, "r²SCAN with spin–orbit coupling": -2.23}, {"member": "YAs (Fm-3m)", "note": "The mean Hall coefficient's sign depends on the scattering: r²SCAN's for equal paths is the opposite of that for the phonons' own scattering in PBEsol, and so may be wrong. In r²SCAN its bands' parts of the mean Hall coefficient for equal paths nearly cancel, so unequal scattering could change even its sign.", "r²SCAN": -11.9, "PBEsol": -7.46, "LAK": -12.1, "HSE06": -15.2, "r²SCAN with spin–orbit coupling": -30.0}, {"member": "YSe (Fm-3m)", "note": "Its lattice has imaginary harmonic phonons at 295 K in RPBE, of up to 2i meV. Whether the real crystal keeps this structure wasn't calculated. In RPBE the program warned that its phonons hadn't converged with their meshes.", "r²SCAN": -2.4, "PBEsol": -2.29, "LAK": -2.43, "HSE06": -2.39, "r²SCAN with spin–orbit coupling": -2.39}, {"member": "YSb (Fm-3m)", "note": "Dispersion may matter to its structure, and was left out, so any weakly bound layers or chains may lie too far apart. The mean Hall coefficient's sign depends on the scattering: r²SCAN's for equal paths is the opposite of that for equal times and the phonons' own scattering in r²SCAN, PBEsol and RPBE, and so may be wrong. In r²SCAN its bands' parts of the mean Hall coefficient for equal paths nearly cancel, so unequal scattering could change even its sign.", "r²SCAN": 6.27, "PBEsol": 0.557, "LAK": 6.33, "HSE06": 8.0, "r²SCAN with spin–orbit coupling": -7.24}, {"member": "YTe (Fm-3m)", "note": "Dispersion may matter to its structure, and was left out, so any weakly bound layers or chains may lie too far apart. Its lattice has imaginary harmonic phonons at 295 K in r²SCAN, PBEsol and RPBE, of up to 4.2i meV. Whether the real crystal keeps this structure wasn't calculated. In r²SCAN, PBEsol and RPBE the program warned that its phonons hadn't converged with their meshes.", "r²SCAN": -2.85, "PBEsol": -2.79, "LAK": -2.86, "HSE06": -2.81, "r²SCAN with spin–orbit coupling": -2.84}, {"member": "YBi (Fm-3m)", "note": "Dispersion may matter to its structure, and was left out, so any weakly bound layers or chains may lie too far apart. The mean Hall coefficient's sign depends on the scattering: r²SCAN's for equal paths is the opposite of that for equal times and the phonons' own scattering in r²SCAN, PBEsol and RPBE, and so may be wrong. In r²SCAN its bands' parts of the mean Hall coefficient for equal paths nearly cancel, so unequal scattering could change even its sign.", "r²SCAN": 18.2, "PBEsol": 6.72, "LAK": 11.8, "HSE06": 20.3, "r²SCAN with spin–orbit coupling": 4.36}], "agreement": {"margin": 0.05, "all methods": {"on_each_member's_sign": {"agree": 6, "disagree": 1}, "on_each_pair's_order": {"agree": 18, "disagree": 3}}, "PBEsol against r²SCAN": {"on_each_member's_sign": {"agree": 7, "disagree": 0}, "on_each_pair's_order": {"agree": 21, "disagree": 0}, "mean_difference": 0.0924, "mean_absolute_difference_as_percent_of_the_mean_size": 49.9, "mean_absolute_difference_in_changes_between_members_as_percent_of_their_mean_size": 55.4}, "LAK against r²SCAN": {"on_each_member's_sign": {"agree": 7, "disagree": 0}, "on_each_pair's_order": {"agree": 21, "disagree": 0}, "mean_difference": -5.41, "mean_absolute_difference_as_percent_of_the_mean_size": 54.2, "mean_absolute_difference_in_changes_between_members_as_percent_of_their_mean_size": 62.8}, "HSE06 against r²SCAN": {"on_each_member's_sign": {"agree": 7, "disagree": 0}, "on_each_pair's_order": {"agree": 21, "disagree": 0}, "mean_difference": -2.88, "mean_absolute_difference_as_percent_of_the_mean_size": 39.8, "mean_absolute_difference_in_changes_between_members_as_percent_of_their_mean_size": 46.1}, "r²SCAN with spin–orbit coupling against r²SCAN": {"on_each_member's_sign": {"agree": 6, "disagree": 1}, "on_each_pair's_order": {"agree": 18, "disagree": 3}, "mean_difference": -7.49, "mean_absolute_difference_as_percent_of_the_mean_size": 74.8, "mean_absolute_difference_in_changes_between_members_as_percent_of_their_mean_size": 56.0}}}, {"quantity": "the mean weak-field Hall coefficient at 295 K, for the phonons' own scattering, in 1e-10 m³/C", "methods_and_checks": ["Plane-wave PAW DFT, on perfect crystals at zero pressure, some of which may really be disordered, or stable only at another pressure or temperature. The main method is r²SCAN. The linearised Boltzmann equation was solved at 295 K, at each functional's own 0 K lattice and without spin–orbit coupling, with harmonic phonons and their couplings from density-functional perturbation theory. It leaves out thermal expansion, anharmonicity, defects and all other scattering. The mean is a third of the Hall tensor's trace, and is negative for electrons. Our Hall coefficients missed their lab check, which was fixed beforehand for equal paths. In 15 nonmagnetic compounds at room temperature, two of them silicides and none an aluminide, the main method's differed from the measured ones by a median 59%, with one sign wrong, and 5 of 14 elements' signs were wrong too. For equal times the compounds' differed by 57%, with no sign wrong. With the phonons' own scattering they differed by 39%, with no sign wrong, in the 14 that gave a value. Most of the measurements are of films or were read off figures, and three doubtful ones were left out. Other studies of three of our worst misses, which we looked for only afterwards, differ from those used by up to tenfold and lie nearer to ours, so these figures may overstate our errors up to twofold."], "members": [{"member": "YP (Fm-3m)", "note": "In LAK and HSE06 its Fermi surface is small, so a slight shift of its bands or slight doping could change these values greatly. In PBEsol the program puts the Hall tensor's numerical error at over 5%.", "r²SCAN": -20.7, "PBEsol": -0.847, "RPBE": -9.5}, {"member": "YS (Fm-3m)", "r²SCAN": -2.4, "PBEsol": -2.29, "RPBE": -2.45}, {"member": "YAs (Fm-3m)", "note": "In PBEsol the program puts the Hall tensor's numerical error at over 5%. With the phonons' scattering, the methods disagree on the mean Hall coefficient's sign.", "r²SCAN": -12.7, "PBEsol": 1.55, "RPBE": -3.32}, {"member": "YSe (Fm-3m)", "note": "Its lattice has imaginary harmonic phonons at 295 K in RPBE, of up to 2i meV. Whether the real crystal keeps this structure wasn't calculated. In RPBE the program warned that its phonons hadn't converged with their meshes. In r²SCAN and PBEsol the program warned that its phonons hadn't converged with their meshes. There's no value in RPBE.", "r²SCAN": -2.65, "PBEsol": -2.36}, {"member": "YSb (Fm-3m)", "note": "Dispersion may matter to its structure, and was left out, so any weakly bound layers or chains may lie too far apart. In r²SCAN the program puts the Hall tensor's numerical error at over 5%.", "r²SCAN": 2.29, "PBEsol": 6.01, "RPBE": 5.2}, {"member": "YTe (Fm-3m)", "note": "Dispersion may matter to its structure, and was left out, so any weakly bound layers or chains may lie too far apart. Its lattice has imaginary harmonic phonons at 295 K in r²SCAN, PBEsol and RPBE, of up to 4.2i meV. Whether the real crystal keeps this structure wasn't calculated. In r²SCAN, PBEsol and RPBE the program warned that its phonons hadn't converged with their meshes. There's no value in r²SCAN, PBEsol and RPBE."}, {"member": "YBi (Fm-3m)", "note": "Dispersion may matter to its structure, and was left out, so any weakly bound layers or chains may lie too far apart.", "r²SCAN": 10.5, "PBEsol": 11.5, "RPBE": 13.4}], "agreement": {"margin": 0.05, "all methods": {"on_each_member's_sign": {"agree": 5, "disagree": 1}, "on_each_pair's_order": {"agree": 11, "disagree": 4}}, "PBEsol against r²SCAN": {"on_each_member's_sign": {"agree": 5, "disagree": 1}, "on_each_pair's_order": {"agree": 11, "disagree": 4}, "mean_difference": 6.54, "mean_absolute_difference_as_percent_of_the_mean_size": 76.5, "mean_absolute_difference_in_changes_between_members_as_percent_of_their_mean_size": 71.2}, "RPBE against r²SCAN": {"on_each_member's_sign": {"agree": 5, "disagree": 0}, "on_each_pair's_order": {"agree": 10, "disagree": 0}, "mean_difference": 5.27, "mean_absolute_difference_as_percent_of_the_mean_size": 54.4, "mean_absolute_difference_in_changes_between_members_as_percent_of_their_mean_size": 37.4}}}, {"quantity": "the transverse magnetoresistance at 295 K, in 10 T and for a path of 10 nm, in %", "methods_and_checks": ["Plane-wave PAW DFT, on perfect crystals at zero pressure, some of which may really be disordered, or stable only at another pressure or temperature. The main method is r²SCAN. Every method takes the main one's 0 K lattice. The transport is semiclassical, and the scattering isn't calculated: all states are assumed to have equal paths. It's a mean over three axes at right angles, and has no lab check."], "members": [{"member": "YP (Fm-3m)", "note": "In LAK and HSE06 its Fermi surface is small, so a slight shift of its bands or slight doping could change these values greatly.", "r²SCAN": 2.7, "PBEsol": 1.7, "LAK": 4.8, "HSE06": 3.8, "r²SCAN with spin–orbit coupling": 2.5}, {"member": "YS (Fm-3m)", "r²SCAN": 0.55, "PBEsol": 0.56, "LAK": 0.54, "HSE06": 0.51, "r²SCAN with spin–orbit coupling": 0.52}, {"member": "YAs (Fm-3m)", "r²SCAN": 2.5, "PBEsol": 1.6, "LAK": 3.3, "HSE06": 3.0, "r²SCAN with spin–orbit coupling": 2.1}, {"member": "YSe (Fm-3m)", "note": "Its lattice has imaginary harmonic phonons at 295 K in RPBE, of up to 2i meV. Whether the real crystal keeps this structure wasn't calculated. In RPBE the program warned that its phonons hadn't converged with their meshes.", "r²SCAN": 0.69, "PBEsol": 0.73, "LAK": 0.69, "HSE06": 0.65, "r²SCAN with spin–orbit coupling": 0.65}, {"member": "YSb (Fm-3m)", "note": "Dispersion may matter to its structure, and was left out, so any weakly bound layers or chains may lie too far apart.", "r²SCAN": 1.8, "PBEsol": 1.4, "LAK": 1.8, "HSE06": 2.0, "r²SCAN with spin–orbit coupling": 1.5}, {"member": "YTe (Fm-3m)", "note": "Dispersion may matter to its structure, and was left out, so any weakly bound layers or chains may lie too far apart. Its lattice has imaginary harmonic phonons at 295 K in r²SCAN, PBEsol and RPBE, of up to 4.2i meV. Whether the real crystal keeps this structure wasn't calculated. In r²SCAN, PBEsol and RPBE the program warned that its phonons hadn't converged with their meshes.", "r²SCAN": 0.89, "PBEsol": 0.87, "LAK": 0.89, "HSE06": 0.87, "r²SCAN with spin–orbit coupling": 0.75}, {"member": "YBi (Fm-3m)", "note": "Dispersion may matter to its structure, and was left out, so any weakly bound layers or chains may lie too far apart.", "r²SCAN": 1.8, "PBEsol": 1.4, "LAK": 1.6, "HSE06": 1.9, "r²SCAN with spin–orbit coupling": 1.2}], "agreement": {"margin": 0.01, "all methods": {"on_each_member's_sign": {"agree": 7, "disagree": 0}, "on_each_pair's_order": {"agree": 20, "disagree": 0, "too_close_to_tell": 1}}, "PBEsol against r²SCAN": {"on_each_member's_sign": {"agree": 7, "disagree": 0}, "on_each_pair's_order": {"agree": 20, "disagree": 0, "too_close_to_tell": 1}, "mean_difference": -0.381, "mean_absolute_difference_as_percent_of_the_mean_size": 25.3, "mean_absolute_difference_in_changes_between_members_as_percent_of_their_mean_size": 48.5}, "LAK against r²SCAN": {"on_each_member's_sign": {"agree": 7, "disagree": 0}, "on_each_pair's_order": {"agree": 20, "disagree": 0, "too_close_to_tell": 1}, "mean_difference": 0.384, "mean_absolute_difference_as_percent_of_the_mean_size": 28.5, "mean_absolute_difference_in_changes_between_members_as_percent_of_their_mean_size": 77.6}, "HSE06 against r²SCAN": {"on_each_member's_sign": {"agree": 7, "disagree": 0}, "on_each_pair's_order": {"agree": 20, "disagree": 0, "too_close_to_tell": 1}, "mean_difference": 0.257, "mean_absolute_difference_as_percent_of_the_mean_size": 18.3, "mean_absolute_difference_in_changes_between_members_as_percent_of_their_mean_size": 43.0}, "r²SCAN with spin–orbit coupling against r²SCAN": {"on_each_member's_sign": {"agree": 7, "disagree": 0}, "on_each_pair's_order": {"agree": 20, "disagree": 0, "too_close_to_tell": 1}, "mean_difference": -0.244, "mean_absolute_difference_as_percent_of_the_mean_size": 15.6, "mean_absolute_difference_in_changes_between_members_as_percent_of_their_mean_size": 23.6}}}]}